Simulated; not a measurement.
{"fragment": "SiClN(C(CH3)(NCH3))(CH3)", "formula": "SiC4H9N2Cl", "face": "ScSi(010)", "about": "Part of a network of reactions for the thermal atomic layer deposition of ScSi on itself. The slab was cut from the crystal at rev-vdW-DF2's lattice (a = 3.975, b = 9.870, c = 3.658 Å), and is 7.6 Å thick, with its lowest 50% of atoms held and Sc and Si outermost. In rev-vdW-DF2 it had the lowest surface energy of 26 endings of 9 low-index faces that aren't polar, each in its smallest cell, at chemical potentials midway between those of the film's equilibria with its two neighbouring solids. In rev-vdW-DF2's tests of this slab with Cl, CO and an adatom, a finer k-mesh than the energies' moved an energy of adsorption by up to 0.01 eV (0.6%), a wider cell (where the site was the same) by 0.007 eV (0.3%), and more held layers by 0.02 eV (1.1%), where the percentages are of those energies' mean size. Its low work function can bring the program's warning of density in the vacuum, but 7.5 Å more vacuum moved the energies of HN(CH₃)₂, CH₃ and Br by at most 0.001 eV (0.1% of their binding).", "method": "Plane-wave PAW DFT. rev-vdW-DF2 made the structures and vibrations, from starts that learned potentials proposed, and r²SCAN+rVV10, optB88-vdW and RPBE are single points on those structures. optB88-vdW is close kin to rev-vdW-DF2, so their agreement shows little, and RPBE has no dispersion, so it binds large fragments too weakly. A star marks what is adsorbed. Each fragment is alone in its cell on a clean face, where a film that grows is crowded and rough. Energies are electronic, with no zero-point energy unless they say so. The slab is Sc32Si32, with its lowest 32 atoms held, in a cell of 1.16 nm² by 25 Å, with a dipole correction. Its k-mesh is 2×2 shifted for structures and 3×3 for energies, which are extrapolated from a Gaussian smearing of 0.2 eV. Each energy had a search for lower electronic states. rev-vdW-DF2's also tested for a magnet, and the other methods have spin only where it found one. Free molecules and solids were relaxed in rev-vdW-DF2 too, in cells and meshes of their own, and each method has one cutoff for them and the slab. Atoms count as bonded within 1.22 times the sum of their covalent radii plus 0.1 Å, and hollows of different stacking aren't told apart. Wavenumbers are with the slab held still, so by the reduced mass the stretch of a bond to one of its atoms is too low, by up to about half where that atom is much the lighter.", "search": "The learned potential PET-MAD relaxed 112 starts, which were made by docking it at random sites. It then tried 96 changes to the lowest. Another learned potential relaxed 144 more starts. DFT relaxed 5 of the proposed structures.", "known_errors": ["Against 9 binding energies of H, O and small molecules on Ru, Rh and Ir, derived from measurements, the mean absolute error was 0.33 eV (29% of the mean size) in rev-vdW-DF2, 0.49 (43%) in r²SCAN+rVV10, 0.33 (29%) in optB88-vdW and 0.29 (25%) in RPBE. In rev-vdW-DF2, all of them were too strong. RPBE's error is mostly that of NH₃ and two alkanes, which it binds too weakly or not at all. In rev-vdW-DF2, 7 differences between them of over 0.2 eV (0.61 on average) were 25% off, and 100% had the right sign. So rev-vdW-DF2 missed our pass mark (0.2 eV and 25%, with differences under 50% off and 85% right in sign). Trends between faces are barely tested. No measured case had a halogen, a precursor or a large ligand, or was on Mo or a compound.", "A random 75 early fragments were searched again, about three times as hard and from another seed. In rev-vdW-DF2 that found a state over 0.1 eV lower (3% of a mean formation energy) in 6 of them, by at most 0.8 eV. The larger ones among them had had about 50 to 65 starts on PET-MAD, where later ones have 112."], "first_starts_that_became_something_else_on_PET-MAD": {"SiN(C(CH3)(NCH3))(CH3)* + Cl*": 77, "[CH3][N]1[Si]2[N]([CH3])[C]12[CH3]* + Cl*": 7, "Me-amd* + Cl* + Si*": 7, "cyclo[C(CH3)(NCH3)N(CH3)Si]* + Cl*": 6, "others": 3}, "formation_energy_eV": {"reaction": "4 CH4(g) + 2 NH3(g) + SiH4(g) + HCl(g) → SiClN(C(CH3)(NCH3))(CH3)* + 9 H2(g)", "rev-vdW-DF2": 1.02, "r²SCAN+rVV10": 1.65, "optB88-vdW": 0.77, "RPBE": 3.7, "range": "2.93 eV, 164% of their mean size (0.88 eV without RPBE)", "signs": "agree"}, "in_rev-vdW-DF2": {"bonded": "N to 1 Sc (×2); C to 2 Sc; Si to 3 Sc and 1 Si; Cl to 1 Sc", "bonds_to_the_slab_Å": {"N5–Sc(s)": [1.99], "C6–Sc(s)": [2.38, 2.47], "N11–Sc(s)": [2.34], "Si16–Si(s)": [2.42], "Si16–Sc(s)": [2.59, 3.01, 3.28], "Cl17–Sc(s)": [2.51]}, "own_bonds_Å": {"C1–N5": 1.45, "N5–C6": 1.42, "C6–C7": 1.53, "C6–N11": 1.5, "N11–C12": 1.48, "N11–Si16": 1.77, "Si16–Cl17": 2.51}, "bader_charge_e": -1.75, "bader_charges_e": {"C1": 0.36, "N5": -1.17, "C6": 0.27, "C7": -0.01, "N11": -1.44, "C12": 0.3, "Si16": 0.74, "Cl17": -0.7}, "work_function_eV": {"clean": 2.93, "with_it": 3.42}, "d_band_centre_of_the_bonded_atoms_when_clean_eV": 1.38, "largest_move_of_a_slab_atom_Å": 0.4, "wavenumbers_cm-1": "52 67 84 95 101 127 161 174 195 200 207 224 238 265 296 319 351 366 418 486 589 642 766 844 986 998 1032 1057 1076 1090 1135 1163 1185 1334 1386 1394 1403 1420 1431 1435 1440 1452 2831 2860 2896 2916 2923 2972 2986 2988 3000", "poses_and_their_eV_above_it_on_the_structures_mesh": [["N to 1 Sc (×2); C to 2 Sc; Si to 3 Sc and 1 Si; Cl to 1 Sc", 0.0], ["N to 1 Sc (×2); C to 1 Sc; Si to 2 Sc and 1 Si", 0.69], ["N to 1 Sc (×2); C to 1 Sc; Si to 3 Sc and 1 Si", 0.84], ["C to 1 Sc (×2); N to 2 Sc; N to 1 Sc; Si to 3 Sc and 1 Si", 1.07]], "structure_Å": "C1 0.00 0.00 3.59; H2 -0.31 0.90 4.16; H3 0.77 -0.53 4.19; H4 -0.88 -0.66 3.53; N5 0.46 0.33 2.26; C6 1.58 1.17 2.10; C7 2.87 0.70 2.78; H8 2.83 0.77 3.88; H9 3.77 1.28 2.46; H10 3.04 -0.35 2.50; N11 1.38 2.64 2.38; C12 1.93 3.24 3.62; H13 1.69 4.31 3.63; H14 3.03 3.15 3.64; H15 1.52 2.77 4.52; Si16 -0.01 3.50 1.69; Cl17 -2.17 2.61 2.60; Sc(s) 0.30 0.07 0.30; Sc(s) 2.47 2.48 0.32; Si(s) -0.10 2.67 -0.58; Sc(s) -0.30 5.43 -0.01; Sc(s) -2.78 2.64 0.16"}, "doubts": ["Some of these results are doubtful; see the notes after them."], "notes_on_the_results": {"doubts": ["In DFT 1 of its 5 starts didn't stay whole, and the lowest of those became SiN(C(CH3)(NCH3))(CH3)* + Cl*, so this minimum may be a high and short-lived one, whose energy is no guide to how strongly the face binds it."]}, "run_times": ["a search for a fragment's poses with the learned potential PET-MAD (81 atoms): 953 s on 16 vCPUs (Intel Xeon).", "relaxations with a learned potential, and not DFT (81 atoms): 32 s on one shared H100.", "rev-vdW-DF2 relaxation of a slab, 6 runs (64 to 81 atoms): 66 to 219 s each on 16 vCPUs (AMD EPYC, Intel Xeon).", "rev-vdW-DF2 single point on a slab, with a search for lower electronic states, 3 runs (64 to 81 atoms): 26 to 253 s each on 16 vCPUs (AMD EPYC, Intel Xeon).", "r²SCAN+rVV10 single point on a slab, with a search for lower electronic states, 2 runs (64 to 81 atoms): 99 to 135 s each on 16 vCPUs (AMD EPYC).", "optB88-vdW single point on a slab, with a search for lower electronic states, 2 runs (64 to 81 atoms): 34 to 127 s each on 16 vCPUs (AMD EPYC, Intel Xeon).", "RPBE single point on a slab, with a search for lower electronic states, 2 runs (64 to 81 atoms): 31 to 48 s each on 16 vCPUs (AMD EPYC, Intel Xeon).", "rev-vdW-DF2 force constants of an adsorbate by finite differences in the DFT code, 3 runs (81 atoms): 417 to 1,217 s each on 16 vCPUs (AMD EPYC, Intel Xeon)."]}